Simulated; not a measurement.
{"title": "Selective deposition: binding and first reactions of BuPO₃H₂ [butylphosphonic acid] on wurtzite CoO(0001) with 5.7 bridging OH per nm² (a model of cobalt's native oxide)", "notation": "A star marks what is bound to the surface.", "series": [{"series": "Selective deposition: BuPO₃H₂ [butylphosphonic acid] on each surface", "what_changes": "the surface"}, {"series": "Selective deposition: each inhibitor on wurtzite CoO(0001) with 5.7 bridging OH per nm² (a model of cobalt's native oxide)", "what_changes": "the inhibitor"}], "method": {"slab": "The slab was cut from the bulk crystal, with 3 bilayers, an OH across each pair of top Co, and H on half of its back's O, so that every Co is Co(II) with four bonds. The whole slab was relaxed, and its lowest bilayer then held. An anneal with a learned potential moved half of the OH to other pairs, which r²SCAN+rVV10 found lower. Its moments are opposed, in the lowest collinear order that a search found, and its lattice is kept hexagonal. For this record DFT relaxed all but the 40 held atoms of the slab's 120 (Co₄₈H₁₆O₅₆), in a periodic cell of 12.74 by 12.74 Å at 120° (1.40 nm²) that is 32.5 Å high.", "dft": "Plane-wave PAW DFT in our DFT code, with a cutoff of 540 eV (around which the plane waves fade out), the Γ point alone, Gaussian smearing of 0.01 eV and a dipole correction. Each gas is one molecule in a box, at the same cutoff. Structures were converged on r²SCAN+rVV10's own forces, to 0.03 eV/Å unless a doubt says otherwise, by our optimiser, in which a learned potential only chooses the next point. Each energy is then a single point with a search for lower electronic states, magnetic ones included. That search keeps the slab's magnetic order. The values in HSE06-D3(BJ), optB88-vdW and rev-vdW-DF2 are such single points on r²SCAN+rVV10's structures, and not those methods' own minima or saddles. ωB97M-V was run only where r²SCAN+rVV10 gives the slab a gap of over 1.2 eV in all the states concerned.", "search_for_poses": "Poses of the whole molecule were proposed by the learned potential PET-MAD-S 1.6.0, the learned potential PET-OMat-S 1.0.0 and another learned potential, from 320 starts and by brief heating. DFT relaxed 7 of the lowest. The bound state is the lowest that stayed whole, of those and of the reactions' own starts, and a lower one may exist.", "search_for_reactions": "The sorts of reaction were chosen by rule, from the molecule's groups and the face's sites. Each was searched with the potential PET-MAD (PET-MAD-S 1.6, learned from r²SCAN without spin), with D3(BJ) added, from many docked starts at a few sites of each kind and from the lowest poses, by climbing from half-made bonds and by driving them. A second search with a learned potential proposed further paths. DFT followed the likeliest paths of the likeliest sorts, going by their tops and by how firmly their products are held. A product is its own path's, and a lower one may lie at another site. No barrier was searched for between the gas, the bound state and a path's own start. A lower path, or another reaction altogether, may exist.", "warnings": "The optimiser's points go through the program's interface for dynamics, which can warn of a trajectory's energy whenever the search jumps to an unrelated structure. A real change of electronic state at a given structure shows against its single point, and is then listed as a doubt.", "states": "All of these are r²SCAN+rVV10's, unless a key names another method. An atom's number is its place in the cell, and a bonded neighbour is any atom within about 1.3 times the sum of the covalent radii, which at a saddle can be a mere contact. Energies count from the surface before the step, with any arriving gas far away. An imaginary wavenumber is from DFT's curvature along a direction that the optimiser's model gave, so its size is a lower limit. Atoms' moments are Hirshfeld's. A slab's gap and edges are those of the whole thin slab at its k-points, surface states and underside included, so they aren't the material's own. Where a molecule has no bound empty level, its LUMO is a state of its box. The dipole is the whole cell's, and is positive where its positive end is on top. Positions are those of the molecule and the atoms that hold it, with the vacuum along +z."}, "known_errors": ["This method's transition states missed our check against measurements: r²SCAN+rVV10 put 18 of 19, mostly of small molecules on silicon and metals, lower against the gas than experiments do, and was off by 0.38 eV on average (76% of their mean size, or 3.7 decades in a rate at 250 °C), and rev-vdW-DF2 by 0.30 eV (59%). A second check judged r²SCAN+rVV10's mean errors by pass marks that we fixed beforehand. Its measurements are mostly of small molecules, and its desorptions mostly of weakly bound ones, near 200 K. The 55 free-energy barriers to desorption from metals were 22% off, mostly too high, which passes, but is no better than guessing one value for all (rev-vdW-DF2 was 30% off, mostly too low, and misses). Without Au and Ag r²SCAN+rVV10's error is 32%, which would miss. The 31 on bare oxides and graphite were 18% off, which passes (rev-vdW-DF2 was 29% off, and misses). The 20 prefactors of desorption were 1.5 decades off, mostly too high, which only just passes, but is no better than guessing one value for all. The 16 free-energy barriers to a first reaction on metals were 26% off, mostly too low, which misses (rev-vdW-DF2 was 26% off, mostly too low, and misses). The 14 free-energy barriers to a layer's decomposition on metals were 51% off, mostly too high, which misses, and is no better than guessing one value for all (rev-vdW-DF2 was 50% off, and misses). The worst was four times too high, in a perfect layer that left its fragments no free site, and 3 more layers gave no value. The 10 chances that a precursor reacts at a collision were 4.2 decades off, too high in 8, which misses, and is no better than guessing one value for all (rev-vdW-DF2 was 4.0 decades off, too high in 8, and misses). About half of those references are our estimates from the dose that saturates a face, whereas the calculation is for its best site. The 12 chances that H₂ or CH₄ reacts at a collision with a metal were 1.6 decades off, too high in 12, which passes (rev-vdW-DF2 was 1.0 decades off, too high in 10, and passes). The 43 full layers' densities were 27% off, which misses. On metals the outcome was right for 42 of 43 molecules that react on heating, and 18 of 27 that leave whole, which misses. Another 5 of its slowest cases hadn't ended. No rate was checked for a precursor of Mo, Ru or Hf, on a native oxide, or for any precursor on a layer.", "In r²SCAN+rVV10, 39 bound states moved by 0.02 eV on average (1% of the binding), and by 0.2 eV at most. The tops of 34 fastest reactions moved by 0.11 eV (11% of the barrier): four were lower by 0.1 to 0.5 eV, and three were higher, the worst by 0.8 and 1.2 eV. Once a slower reaction's top fell by 0.5 eV, which made it the fastest. Both searches share their potentials and their rules for sites, so they can miss the same path.", "Four cases with cobalt's spin, three of them on its oxide, were repeated in VASP as r²SCAN+rVV10 single points. Of their 14 energies, 12 agree within 0.03 eV (by 1% of their mean size, on average). The other two are 0.4 and 1.1 eV higher in VASP (32% and 24%), which kept another spin in the first, and probably another electronic state in the second. Two repeats on the metal didn't finish.", "Outside the rates, energies are electronic ones, extrapolated to no smearing, with no zero-point, thermal or entropy terms and no spin–orbit coupling. They hold for this slab and coverage, and the slab's size wasn't varied for this case.", "The face is one ideal slab, without steps, defects or impurities other than any that its description names, and it carries one such molecule in each cell.", "These are calculated steps on ideal slabs, and no forecast of whether or where a film grows, even where the methods agree. A rule that we built on such steps called 22 of 50 published cases of selective deposition rightly (44%), where always saying “no selectivity” gets 25.", "On the cobalt oxide, rev-vdW-DF2 and optB88-vdW nearly close the slab's gap (to 0.1 and 0.2 eV, against 0.9 in r²SCAN+rVV10 and 2.6 in HSE06-D3(BJ)), so their values there deserve less trust. For two layers' loss by heat they put the products 0.4 to 1.1 eV (18 to 36%) below r²SCAN+rVV10's, where HSE06-D3(BJ) put them 0.3 eV above."], "doubts": ["A real native oxide is disordered, has the metal beneath it, and is closer to Co(OH)₂ and rock-salt CoO, whose Co has six bonds. Wurtzite stands in for those because a rock-salt slab had several orbital states within about 0.1 eV, between which repeated runs differed. No Hubbard U is applied to Co."], "binding": {"value": {"quantity": "adsorption energy, which is negative where it binds. With its sign turned it's the barrier to desorption, if none lies in the way of adsorption", "eV": {"r²SCAN+rVV10": -2.22, "HSE06-D3(BJ)": -2.17, "optB88-vdW": -1.98, "rev-vdW-DF2": -1.75}, "agreement": "The slab's 4 methods with dispersion agree on the sign, and span 0.47 eV, or 21% of r²SCAN+rVV10's value."}, "relaxed_poses_above_the_lowest_in_r²SCAN+rVV10_eV": "0.00 (it reacted), 0.07 (it reacted), 0.08 (it reacted), 0.52, 0.78, 1.34, 1.34. These are the relaxations' own energies, before any search for a lower magnetic state.", "held_by": "2 bonds between its O and the face's Co, 2 hydrogen bonds between its H and the face's O and 1 hydrogen bond between its O and the face's H", "shortest_distances_Å": {"its O to the face's Co": 2.18, "its H to the face's O": 1.42, "its O to the face's H": 2.2}, "its_most_stretched_bond": "O–H, by 12%", "states": {"the surface alone": {"bonded_neighbours_Å": {"Co81": "O65 1.94, O77 1.95, O66 1.95, O105 1.99", "O119": "H120 0.96, Co96 1.99, Co92 1.99"}, "bader_charges_e": {"Co81": 1.26, "O119": -1.24}, "moments_muB": {"cell": 0.0, "Co88": 2.56, "Co85": -2.56, "Co86": 2.56, "Co87": -2.56}, "gap_eV": {"r²SCAN+rVV10": 0.94, "HSE06-D3(BJ)": 2.61}, "band_edges_from_the_vacuum_eV": {"r²SCAN+rVV10": {"highest_filled": -4.19, "lowest_empty": -3.25}, "HSE06-D3(BJ)": {"highest_filled": -5.26, "lowest_empty": -2.65}}, "dipole_e_Å": -0.71}, "the free molecule": {"bonded_neighbours_Å": {"P125": "O126 1.47, O127 1.60, O128 1.60, C124 1.79", "O126": "P125 1.47", "H139": "O128 0.96"}, "bader_charges_e": {"P125": 3.63, "O126": -1.54, "H139": 0.61}, "homo_lumo_gap_eV": {"r²SCAN+rVV10": 6.79, "HSE06-D3(BJ)": 7.35}}, "the bound molecule": {"bonded_neighbours_Å": {"Co81": "O66 1.96, O65 2.00, O77 2.02, O105 2.06, O126 2.18", "O119": "H120 0.97, Co92 2.05, Co96 2.19", "P125": "O126 1.52, O128 1.56, O127 1.56, C124 1.79", "O126": "P125 1.52, Co81 2.18, Co96 2.21", "H139": "O128 1.08"}, "bader_charges_e": {"Co81": 1.34, "O119": -1.27, "P125": 3.65, "O126": -1.53, "H139": 0.65, "sum over the atoms from the gas": -0.08}, "moments_muB": {"cell": 0.0, "Co96": -2.58, "Co81": 2.57, "Co85": -2.56, "Co86": 2.55}, "gap_eV": {"r²SCAN+rVV10": 0.95, "HSE06-D3(BJ)": 2.65}, "dipole_e_Å": -0.62}}, "vibrations": {"method": "r²SCAN+rVV10, harmonic, with imaginary wavenumbers written as negative", "moving_atoms": "C4H14O5P", "zero_point_energy_less_the_reactants_eV": 0.01, "wavenumbers_per_cm": [3649, 3638, 3564, 3092, 3081, 3064, 3041, 3028, 3020, 3007, 2986, 2950, 2590, 1849, 1493, 1483, 1474, 1461, 1425, 1387, 1383, 1371, 1350, 1329, 1326, 1299, 1237, 1225, 1219, 1107, 1083, 1072, 1058, 1034, 1021, 954, 947, 901, 897, 880, 862, 799, 775, 769, 762, 718, 710, 623, 521, 484, 433, 396, 354, 342, 312, 298, 277, 271, 264, 262, 224, 212, 191, 183, 157, 130, 114, 110, 77, 71, 53, 46]}, "positions_Å": "O65 1.44 1.08 12.13; O66 -0.14 3.82 12.07; O77 -1.73 1.17 12.25; Co81 -0.08 2.08 12.97; Co92 -4.56 -1.10 12.84; Co96 -1.72 -0.72 12.88; O105 1.00 3.22 14.31; O119 -3.30 -0.59 14.38; H120 -3.66 0.28 14.66; C121 -3.32 4.45 16.27; C122 -2.10 3.69 16.78; C123 -1.98 2.30 16.16; C124 -0.73 1.56 16.63; P125 -0.40 0.05 15.73; O126 -0.32 0.32 14.24; O127 0.97 -0.51 16.24; O128 -1.50 -1.00 16.05; H129 -3.29 4.54 15.18; H130 -4.25 3.95 16.55; H131 -3.36 5.47 16.67; H132 -2.14 3.61 17.87; H133 -1.20 4.26 16.54; H134 -2.88 1.72 16.39; H135 -1.95 2.41 15.07; H136 0.14 2.20 16.50; H137 -0.80 1.30 17.69; H138 1.69 -0.21 15.57; H139 -2.35 -0.87 15.40"}, "reactions": [{"sort": "condensation of its O–H with the face's O–H group", "equation": "OH* + BuPO₃H₂ → O₂P(OH)Bu* + H₂O", "reacting_bonds": {"where_the_path's_search_began": "at a Co atom bonded to four O, beside an OH bonded to two Co, with the acid's other O binding", "bonds_to_form": ["H138–O105", "Co84–O126"], "bonds_to_break": ["O127–H138"], "bonds_free_to_break_or_stay": ["Co81–O105", "Co86–O105"]}, "outcome": "No barrier was found along this path. DFT followed it downhill to the reacted state. It starts 0.38 eV below the reactants apart, with the gas's nearest atom 2.8 Å from one of the surface's. The product has a lower form, which DFT relaxed from another start, and the way to it wasn't calculated.", "values": [{"quantity": "reaction energy with all the products on the surface, from the reactants apart", "eV": {"r²SCAN+rVV10": -2.73, "HSE06-D3(BJ)": -2.76, "optB88-vdW": -2.48, "rev-vdW-DF2": -2.29}, "agreement": "The slab's 4 methods with dispersion agree on the sign, and span 0.47 eV, or 17% of r²SCAN+rVV10's value."}, {"quantity": "reaction energy with the by-product in the gas, from the reactants apart", "eV": {"r²SCAN+rVV10": -1.37, "HSE06-D3(BJ)": -1.47, "optB88-vdW": -1.29, "rev-vdW-DF2": -1.14}, "agreement": "The slab's 4 methods with dispersion agree on the sign, and span 0.33 eV, or 24% of r²SCAN+rVV10's value."}, {"quantity": "the same, with the product in its settled form", "eV": {"r²SCAN+rVV10": -1.55, "HSE06-D3(BJ)": -1.67, "optB88-vdW": -1.49, "rev-vdW-DF2": -1.3}, "agreement": "The slab's 4 methods with dispersion agree on the sign, and span 0.37 eV, or 24% of r²SCAN+rVV10's value."}, {"quantity": "desorption energy of the by-product, which includes the surface's relaxation afterwards, with no barrier searched for", "eV": {"r²SCAN+rVV10": 1.36, "HSE06-D3(BJ)": 1.29, "optB88-vdW": 1.19, "rev-vdW-DF2": 1.14}, "agreement": "The slab's 4 methods with dispersion agree on the sign, and span 0.22 eV, or 16% of r²SCAN+rVV10's value."}], "states": [{"state": "the path's start", "is": "no minimum, but the point from which DFT's free relaxation began, as the potential's search placed it", "energy_eV": -0.38, "lengths_Å": {"H138–O105": 2.87, "Co84–O126": 4.52, "O127–H138": 0.97, "Co81–O105": 2.01, "Co86–O105": 2.01}}, {"state": "the path's end", "is": "a minimum", "energy_eV": -2.73, "lengths_Å": {"H138–O105": 1.01, "Co84–O126": 2.16, "O127–H138": 1.59, "Co81–O105": 3.39, "Co86–O105": 2.08}, "bonded_neighbours_Å": {"Co81": "O77 1.93, O65 1.93, O66 1.93, O127 2.03", "Co84": "O80 1.97, O68 2.00, O65 2.00, O126 2.16, O111 2.20", "Co86": "O71 1.93, O70 1.95, O66 1.96, O105 2.08", "O105": "H106 0.96, H138 1.01, Co86 2.08", "O126": "P125 1.53, Co84 2.16, Co96 2.22", "O127": "P125 1.54, Co81 2.03", "H138": "O105 1.01"}, "bader_charges_e": {"Co81": 1.28, "Co84": 1.34, "Co86": 1.28, "O105": -1.24, "O126": -1.53, "O127": -1.52, "H138": 0.66}, "moments_muB": {"cell": 0.0, "Co96": -2.59, "Co84": -2.58, "Co93": 2.55, "Co87": -2.55}, "gap_eV": {"r²SCAN+rVV10": 0.92, "HSE06-D3(BJ)": 2.58}, "dipole_e_Å": -0.56, "other_bonds_since_the_reactants": "Co81–O127 and Co96–O126 formed"}, {"state": "the surface after the step", "is": "a minimum", "lengths_Å": {"Co84–O126": 2.17}, "bonded_neighbours_Å": {"Co81": "O77 1.94, O65 1.94, O66 1.95, O127 1.97", "Co84": "O80 1.97, O68 2.01, O65 2.01, O111 2.15, O126 2.17", "Co86": "O70 1.90, O71 1.90, O66 1.91", "O126": "P125 1.54, Co84 2.17, Co96 2.18", "O127": "P125 1.53, Co81 1.97"}, "bader_charges_e": {"Co81": 1.3, "Co84": 1.34, "Co86": 1.19, "O126": -1.53, "O127": -1.52}, "moments_muB": {"cell": 0.0, "Co96": -2.6, "Co84": -2.59, "Co93": 2.56, "Co88": 2.55}, "gap_eV": {"r²SCAN+rVV10": 0.81, "HSE06-D3(BJ)": 2.44}, "band_edges_from_the_vacuum_eV": {"r²SCAN+rVV10": {"highest_filled": -4.16, "lowest_empty": -3.35}, "HSE06-D3(BJ)": {"highest_filled": -5.26, "lowest_empty": -2.82}}, "dipole_e_Å": -0.73, "other_bonds_since_the_reactants": "Co81–O127 and Co96–O126 formed"}, {"state": "the leaving gas", "is": "a molecule of H₂O", "lengths_Å": {"H138–O105": 0.96}, "bonded_neighbours_Å": {"O105": "H138 0.96, H106 0.96", "H138": "O105 0.96"}, "bader_charges_e": {"O105": -1.13, "H138": 0.57}, "homo_lumo_gap_eV": {"r²SCAN+rVV10": 7.22, "HSE06-D3(BJ)": 7.97}}, {"state": "the settled product", "bonded_neighbours_Å": {"Co81": "O66 1.93, O77 1.95, O65 1.96, O127 1.98", "Co84": "O68 1.93, O80 1.94, O65 1.95, O126 2.03", "Co86": "O71 1.95, O66 1.96, O70 1.98, O107 2.11", "O126": "P125 1.54, Co84 2.03", "O127": "P125 1.53, Co81 1.98"}, "bader_charges_e": {"Co81": 1.3, "Co84": 1.28, "Co86": 1.27, "O126": -1.53, "O127": -1.52}, "moments_muB": {"cell": 0.0, "Co87": -2.62, "Co88": 2.6, "Co96": -2.59, "Co94": -2.56}, "gap_eV": {"r²SCAN+rVV10": 0.88, "HSE06-D3(BJ)": 2.52}, "dipole_e_Å": -0.48}], "positions_Å": {"the surface after the step": "O65 1.44 1.10 12.15; O66 -0.01 3.82 12.14; O68 2.94 -1.59 12.13; O70 3.32 3.53 12.42; O71 1.72 6.42 12.31; O77 -1.76 1.01 12.29; O80 -0.07 -1.78 12.29; Co81 -0.16 1.98 12.80; Co84 1.39 -0.70 13.05; Co86 1.71 4.54 12.56; Co96 -1.72 -0.89 13.06; O111 2.74 0.34 14.36; C121 -2.98 -2.31 18.60; C122 -2.81 -0.86 18.15; C123 -1.62 -0.69 17.21; C124 -1.48 0.74 16.69; P125 -0.19 0.94 15.46; O126 -0.19 -0.23 14.45; O127 -0.39 2.28 14.74; O128 1.15 0.91 16.26; H129 -3.12 -2.96 17.74; H130 -2.09 -2.66 19.14; H131 -3.84 -2.42 19.26; H132 -2.69 -0.21 19.02; H133 -3.71 -0.53 17.63; H134 -0.69 -0.99 17.72; H135 -1.74 -1.36 16.36; H136 -2.41 1.08 16.23; H137 -1.25 1.44 17.50; H139 1.90 0.71 15.60"}}, {"sort": "scission of its O–H bond", "equation": "BuPO₃H₂ → O₂P(OH)Bu* + H*, by O–H scission", "reacting_bonds": {"where_the_path's_search_began": "with the molecule's H brought to an OH bonded to two Co, and its O to a Co atom bonded to four O, across the bond between those", "bonds_to_form": ["H138–O105", "O127–Co81"], "bonds_to_break": ["O127–H138"], "bonds_free_to_break_or_stay": ["O105–Co81"]}, "outcome": "No barrier was found along this path. DFT followed it downhill to the reacted state. It starts 0.38 eV below the reactants apart, with the gas's nearest atom 2.8 Å from one of the surface's. The product has a lower form, which a learned potential found and DFT relaxed, and the way to it wasn't calculated. The reaction energy is that form's.", "values": [{"quantity": "reaction energy with all the products on the surface, from the reactants apart", "eV": {"r²SCAN+rVV10": -2.9, "HSE06-D3(BJ)": -3.0, "optB88-vdW": -2.76, "rev-vdW-DF2": -2.57}, "agreement": "The slab's 4 methods with dispersion agree on the sign, and span 0.43 eV, or 15% of r²SCAN+rVV10's value."}], "states": [{"state": "the settled product", "bonded_neighbours_Å": {"Co81": "O66 1.94, O77 1.94, O65 1.97, O127 2.02", "O105": "H138 0.99, H106 1.00, Co86 2.05", "O127": "P125 1.54, Co81 2.02", "H138": "O105 0.99"}, "bader_charges_e": {"Co81": 1.29, "O105": -1.26, "O127": -1.52, "H138": 0.64}, "moments_muB": {"cell": 0.0, "Co96": -2.59, "Co93": 2.56, "Co94": -2.56, "Co87": -2.55}, "gap_eV": {"r²SCAN+rVV10": 0.92, "HSE06-D3(BJ)": 2.59}, "dipole_e_Å": -0.68}]}], "rates": {"about": "Rates are by transition-state theory, from each named method's energies on r²SCAN+rVV10's structures, with a value for each temperature. The spread is the range of the methods' logarithms. rev-vdW-DF2 and optB88-vdW are close kin, so their agreement shows little. Gases are ideal, with their translation, rigid rotation, symmetry number and spin. Calculated vibrations are r²SCAN+rVV10's harmonic ones, of the whole molecule and of the surface's light atoms that it engages. A small imaginary one counts as real, and any under 50 cm⁻¹ is raised to that. Estimated vibrations come from a rule of ours, which turns a gas's rigid motions into soft vibrations and is fitted to calculated ones, so their prefactors are only typical ones. On 919 calculated states, most of them outside that fit, it misses the free energy's thermal part by 12% on average (about 13-fold in a rate at 280 °C), and by far more with bulky ligands, so it's shifted to match a like calculated state where there is one. Every site is taken to cover 0.2 nm², to match the calculated one, to ignore its neighbours and to trap each molecule that strikes it while it's empty. Desorption follows from that by detailed balance. “At once” marks a constant over kT/h, about 10¹³ s⁻¹, where this theory fails and no spread is given. A reaction's rate is how fast an unreacted site is converted for good, if that were its only reaction. A product can fall back until its by-product leaves, or until a further step uses it up, which is assumed to take a second. Only the time that a site spends unreacted is counted, so a rate can exceed that step's. A reaction with no barrier, whose product lies below the bound molecule, is taken straight from the gas, with no wait as that molecule, so its rate is an upper limit. The rate includes the wait for a molecule, so it can't exceed the collisions, and methods that all reach that limit may still differ on the barrier. Tunnelling, other conformers and a weakly bound molecule's free gliding are left out, so the spread isn't the whole error. These are single steps on an ideal face, and not rates of growth.", "celsius": [150, 250, 350, 450], "gas_pressure_Pa": 10, "log10_collisions_with_a_site_per_second": [4.3, 4.3, 4.3, 4.2], "the_whole_molecule": {"vibrations": "calculated", "entropy_of_adsorption_J_per_mol_K_at_250_C_and_1_bar": -246, "desorption": {"log10_prefactor_per_second_at_250_C": 20.9, "arrhenius_activation_energy_eV_at_250_C": {"r²SCAN+rVV10": 2.23, "rev-vdW-DF2": 1.75, "optB88-vdW": 1.99, "HSE06-D3(BJ)": 2.18}, "log10_rate_constant_per_second": {"r²SCAN+rVV10": [-5.6, -0.5, 2.9, 5.4], "rev-vdW-DF2": [0.0, 4.0, 6.7, 8.7], "optB88-vdW": [-2.8, 1.8, 4.8, 7.1], "HSE06-D3(BJ)": [-5.0, 0.0, 3.3, 5.7], "spread": [5.6, 4.5, 3.8, 3.3]}}, "log10_share_of_sites_taken_if_it_did_not_react": {"r²SCAN+rVV10": [0.0, 0.0, 0.0, -1.2], "rev-vdW-DF2": [0.0, -0.2, -2.5, -4.5], "optB88-vdW": [0.0, 0.0, -0.7, -2.8], "HSE06-D3(BJ)": [0.0, 0.0, 0.0, -1.5], "spread": [0.0, 0.2, 2.5, 3.3]}}, "reactions": [{"equation": "OH* + BuPO₃H₂ → O₂P(OH)Bu* + H₂O", "note": "No barrier was found on the path to its product, so its rate is an upper limit.", "vibrations": "calculated and estimated", "desorption_of_its_by_product": {"log10_prefactor_per_second_at_250_C": 16.0, "arrhenius_activation_energy_eV_at_250_C": {"r²SCAN+rVV10": 1.3, "rev-vdW-DF2": 1.09, "optB88-vdW": 1.14, "HSE06-D3(BJ)": 1.23}, "log10_rate_constant_per_second": {"r²SCAN+rVV10": [0.4, 3.4, 5.4, 6.9], "rev-vdW-DF2": [3.0, 5.5, 7.2, 8.4], "optB88-vdW": [2.5, 5.0, 6.8, 8.0], "HSE06-D3(BJ)": [1.3, 4.1, 6.0, 7.4], "spread": [2.6, 2.1, 1.8, 1.5]}}, "log10_chance_that_a_colliding_molecule_reacts_before_it_leaves": {"r²SCAN+rVV10": [0.0, 0.0, 0.0, 0.0], "rev-vdW-DF2": [0.0, 0.0, 0.0, 0.0], "optB88-vdW": [0.0, 0.0, 0.0, 0.0], "HSE06-D3(BJ)": [0.0, 0.0, 0.0, 0.0], "spread": [0.0, 0.0, 0.0, 0.0]}, "log10_rate_per_site_per_second_if_it_were_the_only_reaction": {"r²SCAN+rVV10": [4.3, 4.3, 4.3, 4.2], "rev-vdW-DF2": [4.3, 4.3, 4.3, 4.2], "optB88-vdW": [4.3, 4.3, 4.3, 4.2], "HSE06-D3(BJ)": [4.3, 4.3, 4.3, 4.2], "spread": [0.0, 0.0, 0.0, 0.0]}}, {"equation": "BuPO₃H₂ → O₂P(OH)Bu* + H*, by O–H scission", "note": "No barrier was found on the path to its product, so its rate is an upper limit.", "vibrations": "calculated", "log10_chance_that_a_colliding_molecule_reacts_before_it_leaves": {"r²SCAN+rVV10": [0.0, 0.0, 0.0, -0.4], "rev-vdW-DF2": [0.0, 0.0, -0.2, -2.6], "optB88-vdW": [0.0, 0.0, 0.0, -1.3], "HSE06-D3(BJ)": [0.0, 0.0, 0.0, -0.1], "spread": [0.0, 0.0, 0.2, 2.5]}, "log10_rate_per_site_per_second_if_it_were_the_only_reaction": {"r²SCAN+rVV10": [4.3, 4.3, 4.3, 3.8], "rev-vdW-DF2": [4.3, 4.3, 4.0, 1.6], "optB88-vdW": [4.3, 4.3, 4.2, 2.9], "HSE06-D3(BJ)": [4.3, 4.3, 4.3, 4.1], "spread": [0.0, 0.0, 0.3, 2.5]}}]}, "run_times": ["placing of the adsorbate's starts, by geometry alone: 4 s on 4 vCPUs (Intel Xeon).", "relaxations with a learned potential, and not DFT, 2 runs (139 atoms): 1 to 59 s each on one shared H100.", "anneals by molecular dynamics, and relaxations with a learned potential, and not DFT, 3 runs (136 to 139 atoms): 40 to 75 s each on one shared H100.", "search for poses with the learned potential PET-MAD-S 1.6.0 and D3 (139 atoms): 1,602 s on 16 vCPUs (AMD EPYC).", "search for poses with the learned potential PET-OMat-S 1.0.0 and D3 (139 atoms): 1,139 s on 16 vCPUs (AMD EPYC).", "r²SCAN+rVV10 relaxation in our DFT code, with the learned potential PET-MAD choosing the steps (120 atoms): 470 s on 16 vCPUs (AMD EPYC).", "r²SCAN+rVV10 single point in our DFT code, with a search for lower electronic states, 11 runs (120 to 139 atoms): 263 to 883 s each on 16 vCPUs (AMD EPYC, Intel Xeon).", "r²SCAN+rVV10 relaxation of a molecule in our DFT code, with the learned potential PET-MAD choosing the steps, 2 runs (3 to 19 atoms): 16 to 27 s each on 8 vCPUs (AMD EPYC).", "r²SCAN+rVV10 single point of a molecule in our DFT code, with a search for lower electronic states, 2 runs (3 to 19 atoms): 16 to 38 s each on 8 vCPUs (AMD EPYC).", "r²SCAN+rVV10 relaxation in our DFT code, with the learned potential PET-MAD, given Zn for Co, choosing the steps, 7 runs (120 to 139 atoms): 36 to 76 s each on one H100.", "search for the step's paths with the learned potential PET-MAD and D3(BJ), 2 runs (139 atoms): 3,675 to 5,202 s each on 32 vCPUs (AMD EPYC, Intel Xeon).", "first guesses at the step's saddles with the learned potential PET-MAD and D3(BJ), 2 runs (139 atoms): 316 to 319 s each on 16 vCPUs (Intel Xeon).", "searches for saddles and their ends with a learned potential, and not DFT, 6 runs (139 atoms): 34 to 228 s each on one shared H100.", "turning groups about their bonds, with no energies, 2 runs: 4 s each on 4 vCPUs (AMD EPYC).", "checks of the proposed structures with the learned potential PET-MAD and D3(BJ), 2 runs (139 atoms): 441 to 473 s each on 8 vCPUs (AMD EPYC).", "r²SCAN+rVV10 search for saddles and their ends in our DFT code, with the learned potential PET-MAD, given Zn for Co, choosing the steps, 6 runs (139 atoms): 1,062 to 7,706 s each on 16 vCPUs (AMD EPYC, Intel Xeon).", "r²SCAN+rVV10 search for saddles and their ends in our DFT code, with the learned potential PET-MAD, given Zn for Co, choosing the steps, 2 runs (139 atoms): 654 to 753 s each on one H100.", "r²SCAN+rVV10 relaxation in our DFT code, with the learned potential PET-MAD, given Zn for Co, choosing the steps, 5 runs (120 to 139 atoms): 396 to 1,391 s each on 16 vCPUs (AMD EPYC, Intel Xeon).", "rev-vdW-DF2 single point in our DFT code, with a search for lower electronic states, 5 runs (120 to 139 atoms): 167 to 969 s each on 16 vCPUs (AMD EPYC, Intel Xeon).", "optB88-vdW single point in our DFT code, with a search for lower electronic states, 5 runs (120 to 139 atoms): 190 to 435 s each on 16 vCPUs (AMD EPYC, Intel Xeon).", "HSE06-D3(BJ) single point in our DFT code, with a search for lower electronic states, 4 runs (136 to 139 atoms): 1,464 to 2,952 s each on 16 vCPUs (AMD EPYC, Intel Xeon).", "rev-vdW-DF2 single point of a molecule in our DFT code, with a search for lower electronic states, 2 runs (3 to 19 atoms): 21 to 62 s each on 8 vCPUs (AMD EPYC, Intel Xeon).", "optB88-vdW single point of a molecule in our DFT code, with a search for lower electronic states, 2 runs (3 to 19 atoms): 11 to 32 s each on 8 vCPUs (AMD EPYC).", "HSE06-D3(BJ) single point of a molecule in our DFT code, with a search for lower electronic states (19 atoms): 14 s on one H200.", "HSE06-D3(BJ) single point in our DFT code, with a search for lower electronic states (120 atoms): 42 s on one H200.", "HSE06-D3(BJ) single point of a molecule in our DFT code, with a search for lower electronic states (3 atoms): 10 s on 8 vCPUs (AMD EPYC).", "rev-vdW-DF2 single points on 2 structures in our DFT code, with a search for lower electronic states (139 atoms): 535 s on 16 vCPUs (AMD EPYC).", "optB88-vdW single points on 2 structures in our DFT code, with a search for lower electronic states (139 atoms): 487 s on 16 vCPUs (AMD EPYC).", "HSE06-D3(BJ) single points on 2 structures in our DFT code, with a search for lower electronic states (139 atoms): 4,279 s on 16 vCPUs (AMD EPYC).", "r²SCAN+rVV10 force constants by finite differences in our DFT code, 12 runs (120 to 139 atoms): 1,031 to 6,148 s each on 16 vCPUs (AMD EPYC, Intel Xeon).", "r²SCAN+rVV10 force constants by finite differences in our DFT code (19 atoms): 606 s on 8 vCPUs (AMD EPYC)."]}